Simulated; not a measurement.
{"formula": "La2Co2Ga2C", "space_group": "C2/m", "property": "altermagnetism and spin splitting", "method": {"name": "r²SCAN", "program": "dft", "known_error": "Its classing of a given order agreed with a second analysis for all 137 antiferromagnets in our tests, so it is as sure as the calculated order and structure."}, "notes": ["In the calculated order, spins are opposed in half of the Co–Co pairs at 3.21 Å and in all at 3.53 Å. The real crystal's pattern can be another.", "The remaining notes are on the crystal's structure and ground state.", "r²SCAN puts the magnetic metals Cr, Fe and Co too low in energy beside many of their compounds, so one that has been made can seem unstable, most of all where that element is among its competing phases.", "r²SCAN can give a metal moments that are too large, or that the real one lacks, and can choose the wrong order."], "caution": "The crystal's structure or ground state is in some doubt; see the notes after the results.", "structure": {"cell": {"a": 11.292, "b": 4.154, "c": 7.258, "beta": 129.52}, "sites": [["La", "4i", 0.4478, 0, 0.7062], ["Co", "4i", 0.1854, 0, 0.0859], ["Ga", "4i", 0.1817, 0, 0.7494], ["C", "2a", 0, 0, 0]], "relaxed_in": "r²SCAN", "starting_structure": "a calculated one from the Alexandria database"}, "values": {"is_altermagnet": false, "largest_spin_moment_within_a_sphere_μB": 0.86}, "ground_state": {"method": "r²SCAN", "program": "dft", "energy_above_hull_meV_per_atom": 14, "magnetic_order": "antiferromagnetic"}, "notes_on_the_results": {"notes": ["It isn't an altermagnet, since a translation takes one spin's atoms to the other's, which makes the two spins' bands the same at every k-point. None of the orders that were searched is one.", "The remaining notes are on the crystal's structure and ground state.", "In its magnetic order, a distortion strains the crystal by up to 0.8% and shifts atoms by up to 0.03 Å, which is averaged out in the structure that is given."]}}